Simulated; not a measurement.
{"formula": "TiNbC2", "space_group": "R-3m", "property": "orbital make-up of the electronic states", "method": {"name": "r²SCAN, with Löwdin's projections of the states", "program": "our DFT code", "known_error": "In our tests on 61 crystals, our DFT code and VASP agreed within 0.05 eV on a centre and 1 point on a share nine times in ten, but another choice of orbitals often changes a share by 10 to 60% of itself, and typically moves a centre by 0.1 eV, or by 0.3 for an early metal's d and 0.7 for a metal's p."}, "notes": ["Our DFT code projects the states on free atoms' orbitals, made orthogonal by Löwdin's method, and our own script averages over energy, so counts and shares are approximate.", "A shell's centre is the mean energy of the middle 80% of its filled states, over all its element's atoms, and its marks are the means around their 10% and 90% points. Its count includes its share of the bonds, so a formally empty shell has one too.", "Energies are from the Fermi level, and states are counted down to −17 eV. A shell may have gaps between its marks, so its centre is a mean and needn't be a level. Weight in a distant band can pull a mark far out, and the centre too.", "Densities of states are of both spins, and are converged to about 5%, except beside narrow peaks and in dips. Those at the Fermi level are averaged over about 0.1 eV, so beside a steep edge they take in its tail.", "The rest of the states lies in shells that aren't named, such as most elements' outer s, or in no orbital, as between the atoms. Most metals' empty p shells aren't projected on, so their neighbours' counts and shares take in part of that weight."], "caution": "The crystal's structure or ground state is in some doubt; see the notes after the results.", "values": {"filled_shells": {"Ti 3d": {"electrons_per_atom": 2.7, "centre_eV": -3.64, "lower_mark_eV": null, "upper_mark_eV": -1.2}, "Nb 4d": {"electrons_per_atom": 3.9, "centre_eV": null, "lower_mark_eV": null, "upper_mark_eV": -1.6}, "C 2p": {"electrons_per_atom": 3.3, "centre_eV": -3.96, "lower_mark_eV": -5.8, "upper_mark_eV": -1.8}}, "states_at_the_fermi_level_per_eV_per_atom": 0.3, "mean_states_per_eV_per_atom_in_ranges_from_the_fermi_level": {"−1.5 to 0 eV": 0.2, "−0.3 to 0 eV": 0.3, "0 to 0.3 eV": 0.3, "0 to 1.5 eV": 0.41}, "shares_at_the_fermi_level_percent": {"Nb 4d": 39, "Ti 3d": 32, "C 2p": 26, "the rest": 3}, "states_at_the_fermi_level_per_eV_per_atom_of_its_element": {"Ti 3d": 0.38, "Nb 4d": 0.47, "C 2p": 0.16}}, "structure": {"cell": {"a": 3.12, "c": 15.244}, "sites": [["Ti", "3a", 0, 0, 0], ["Nb", "3b", 0, 0, 0.5], ["C", "6c", 0, 0, 0.2518]], "relaxed_in": "r²SCAN", "starting_structure": "a calculated one from the Materials Project"}, "ground_state": {"method": "r²SCAN", "program": "our DFT code", "energy_above_hull_meV_per_atom": 7, "magnetic_order": "none"}, "notes_on_the_results": {"notes": ["Part of Nb 4d lies far down, among the s bands, which pull its lower mark down to −10.5 eV, and can pull its centre too, which comes out at −4.66 eV, so neither is given as a value.", "Part of Ti 3d lies far down, among the s bands, which pull its lower mark down to −8.6 eV, so that isn't given as a value.", "Within 1.5 eV of the Fermi level the density of states, per eV and atom and averaged over about 0.1 eV, is highest (0.57) at the upper end of that range. Within 1.5 eV of the Fermi level it is lowest (0.12) at −1.25 eV.", "The remaining notes are on the crystal's structure and ground state.", "The crystal lies 7 meV per atom above another structure of this formula, one from our own calculations in space group I4_1/amd."]}, "run_times": {"this_property": ["Our DFT code, r²SCAN single point with density of states (4 atoms, 13×13×13 k-mesh, 25×25×25 k-mesh for the density of states): 10 s on 16 vCPUs (Intel Xeon)."]}}